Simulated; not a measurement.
{"step": "Ti(CH3)2Cp2* + H* → Ti(CH3)Cp2* + CH4*", "abbreviations": {"Cp": "cyclopentadienyl, C5H5"}, "face": "Ti₅Si₃(0001)", "about": "Part of a network of reactions for the thermal atomic layer deposition of Ti5Si3 on itself. The slab was cut from the crystal at rev-vdW-DF2's lattice (a = 7.444, c = 5.105 Å), and is 7.7 Å thick, with its lowest 53% of atoms held and Si and Ti outermost. In rev-vdW-DF2 it had the lowest surface energy of 13 endings of 3 low-index faces that aren't polar, each in its smallest cell, at chemical potentials midway between those of the film's equilibria with its two neighbouring solids. It's a magnet in rev-vdW-DF2, with up to 0.3 μB on an atom, and the learned potentials that proposed its structures take no spin. In rev-vdW-DF2's tests of this slab with Cl, CO and an adatom, a finer k-mesh than the energies' moved an energy of adsorption by up to 0.005 eV (0.2%), and more held layers by 0.08 eV (3.8%), where the percentages are of those energies' mean size. The moments lie in the slab's held underside, and the calculated crystal has none. They vary by a few μB a cell with the method and the k-mesh, at little cost in energy. r²SCAN+rVV10 would make the clean slab a stronger magnet, and 10 meV an atom lower than without spin, but that state isn't used.", "method": "Plane-wave PAW DFT in our DFT code. rev-vdW-DF2 made the structures and vibrations, from starts that learned potentials proposed, and r²SCAN+rVV10, optB88-vdW and RPBE are single points on those structures. optB88-vdW is close kin to rev-vdW-DF2, so their agreement shows little, and RPBE has no dispersion, so it binds large fragments too weakly. A star marks what is adsorbed. Each fragment is alone in its cell on a clean face, where a film that grows is crowded and rough. Energies are electronic, with no zero-point energy unless they say so. The slab is Ti54Si36, with its lowest 48 atoms held, in a cell of 1.44 nm² by 27.5 Å, with a dipole correction. Its k-mesh is 2×2 shifted for structures and 2×2 shifted for energies, which are extrapolated from a Gaussian smearing of 0.2 eV. Each energy had a search for lower electronic states. rev-vdW-DF2's also tested for a magnet, and the other methods have spin only where it found one. Wavenumbers are with the slab held still, so by the reduced mass the stretch of a bond to one of its atoms is too low, by up to about half where that atom is much the lighter. Reactants and products are each at their lowest found, and apart, from runs that aren't among those timed here. For a metal complex that any cycle doses, a whole silane, H2, O2, O3 and N2O, that is only among the forms in which it lands from the gas. Atoms count as bonded within 1.22 times the sum of their covalent radii plus 0.1 Å, and hollows of different stacking aren't told apart.", "search": "The learned potential PET-MAD began 18 scans and 40 guesses with the bonds half made, and refined the lowest, which it also tried at 24 other places. Another learned potential climbed from 32 copies of the lowest tops. DFT tried 2 of the lowest paths, and a lower one may exist. Moves between sites and conformers are taken to be faster than the step. One calculator jumped between all these structures, which is the likely cause of any warning on its trajectory's energy.", "known_errors": ["Against 15 barriers of small molecules on Ru, Rh, Ir and NiAl, derived from measurements (three are those of functionals that match molecular beams, one of them RPBE), the mean absolute error was 0.41 eV (46% of the mean size) in rev-vdW-DF2, 0.50 (55%) in r²SCAN+rVV10, 0.35 (39%) in optB88-vdW and 0.16 (18%) in RPBE. On average rev-vdW-DF2 put the 7 from the gas 0.56 eV (77%) too low, the 5 splittings on the surface 0.29 eV (31%) too low and the 3 recombinations 0.28 eV (22%) too high. In rev-vdW-DF2, 29 differences between them of over 0.2 eV (0.87 on average) were 58% off, and 86% had the right sign. So rev-vdW-DF2 missed our pass mark (0.2 eV and 25%, with differences under 50% off and 85% right in sign). RPBE met it. Trends between faces are barely tested. No measured case had a halogen, a precursor or a large ligand, or was on Mo or a silicide.", "In all 26 whole reactions that were checked against tabulated enthalpies (of metal halides, carbonyls and RuO₄), all four methods put the way from the gaseous precursor to the film too far uphill, by a mean 1.6 to 1.9 eV a molecule (47% to 57% of the mean size). Their spread doesn't show this error, and how it's shared among the steps is unknown.", "A random 162 steps were searched again on PET-MAD alone, about three times as hard and from another seed. In rev-vdW-DF2 its top was over 0.1 eV lower (about 14% of a typical barrier) in 24, and that much higher in 11. Only 10 of the lower ones were converged saddles that lead to the products, and those were at most 0.5 eV lower.", "As a test of the program alone, VASP made r²SCAN+rVV10 single points on the same structures for 1099 steps of smaller fragments without spin. Its barriers differed from our DFT code's by a mean 0.004 eV (0.6% of their mean size), and by at most 0.03."], "outcome": "The top is a saddle that was converged on DFT's forces, with a negative curvature along its mode. DFT relaxations from its two sides gave the structures before and after it. Those could stop at 0.05 eV/Å, so either may be a shelf and no true minimum.", "top_above_the_reactants_eV": {"rev-vdW-DF2": 2.34, "r²SCAN+rVV10": 2.53, "optB88-vdW": 2.29, "RPBE": 1.75, "range": "0.78 eV, 35% of their mean size (0.24 eV without RPBE)"}, "reaction_energy_eV": {"rev-vdW-DF2": -1.28, "r²SCAN+rVV10": -1.12, "optB88-vdW": -1.01, "RPBE": -0.38, "range": "0.90 eV, 95% of their mean size (0.27 eV without RPBE)", "signs": "agree"}, "rates": {"about": "By transition-state theory, at kT/h over the highest in free energy of the top and the two sides, with no tunnelling, diffusion or count of equivalent paths. Where two fragments meet, a constant is per site, and is to be multiplied by both coverages. The adsorbate's atoms vibrate harmonically on a rigid slab, with imaginary modes and those under 50 cm⁻¹ raised to that, which understates the entropy of what is loosely bound.", "°C": [200, 300, 400], "forward": {"rev-vdW-DF2_zero_point_change_to_the_top_eV": 0.02, "rev-vdW-DF2_prefactor_over_the_top_at_300_°C_per_s": "1.2e+14", "log10_rate_constant_per_s": {"rev-vdW-DF2": [-11.2, -6.7, -3.6], "r²SCAN+rVV10": [-13.2, -8.3, -5.0], "optB88-vdW": [-10.6, -6.3, -3.2], "RPBE": [-4.9, -1.6, 0.8], "range": [8.3, 6.7, 5.8], "range_without_RPBE": [2.6, 2.0, 1.8]}}, "backward": {"rev-vdW-DF2_zero_point_change_to_the_top_eV": 0.13, "rev-vdW-DF2_prefactor_over_the_top_at_300_°C_per_s": "1.6e+13", "log10_rate_constant_per_s": {"rev-vdW-DF2": [-26.7, -19.8, -14.9], "r²SCAN+rVV10": [-26.9, -20.0, -15.1], "optB88-vdW": [-23.2, -16.9, -12.5], "RPBE": [-10.8, -6.7, -3.8], "range": [16.1, 13.3, 11.3], "range_without_RPBE": [3.7, 3.1, 2.6]}}}, "in_rev-vdW-DF2": {"apart": {"Ti(CH3)2Cp2*": "C to 1 Ti (×2); C to 3 Ti; H to 1 Ti", "H*": "H to 3 Ti", "Ti(CH3)Cp2*": "Ti to 3 Si and 4 Ti; C to 1 Ti (×7); C to 3 Ti (×2)", "CH4*": "no bond to the slab"}, "along_the_path": {"before": {"eV_against_the_top_on_the_structures_mesh": -1.57, "parting_Ti1–C6_Å": 2.19, "forming_C6–H30_Å": 2.94, "bonded": "C to 1 Ti; H to 3 Ti"}, "top": {"eV_against_the_top_on_the_structures_mesh": 0.0, "parting_Ti1–C6_Å": 3.06, "forming_C6–H30_Å": 1.34, "bonded": "C to 2 Ti; H to 3 Ti"}, "after": {"eV_against_the_top_on_the_structures_mesh": -0.14, "parting_Ti1–C6_Å": 4.17, "forming_C6–H30_Å": 1.15, "bonded": "H to 3 Ti"}}, "at_the_top": {"bonds_to_the_slab_Å": {"C6–Ti(s)": [2.62, 2.64], "H30–Ti(s)": [1.97, 1.98, 2.14]}, "own_bonds_Å": {"Ti1–C2": 2.17, "Ti1–C10": 2.36, "Ti1–C12": 2.35, "C10–C12": 1.42, "Ti1–C14": 2.38, "C12–C14": 1.42, "Ti1–C16": 2.39, "C14–C16": 1.42, "Ti1–C18": 2.38, "C10–C18": 1.42, "C16–C18": 1.42, "Ti1–C20": 2.39, "Ti1–C22": 2.39, "C20–C22": 1.42, "Ti1–C24": 2.38, "C22–C24": 1.42, "Ti1–C26": 2.34, "C24–C26": 1.42, "Ti1–C28": 2.36, "C20–C28": 1.42, "C26–C28": 1.42, "C6–H30": 1.34}, "bader_charge_e": "not given, as its basins were doubtful", "work_function_eV": {"clean": 4.54, "with_it": 3.69}, "d_band_centre_of_the_bonded_atoms_when_clean_eV": 0.95, "moment_of_the_cell_μB": {"clean": 1.9, "with_it": 1.82}, "largest_move_of_a_slab_atom_Å": 0.25, "wavenumbers_cm-1": "553i 31 40 43 55 59 63 78 103 141 184 189 195 221 241 256 259 269 288 309 321 341 421 456 486 587 593 598 599 607 674 771 791 797 800 807 809 822 827 829 831 836 888 895 898 902 1005 1007 1011 1012 1051 1055 1057 1059 1074 1118 1125 1127 1194 1250 1252 1259 1333 1359 1361 1364 1365 1372 1397 1404 1424 1425 1430 1431 2882 2905 2966 2972 2999 3060 3092 3095 3112 3125 3132 3136 3146 3153 3155 3159", "structure_Å": "Ti1 0.00 0.00 4.40; C2 -1.76 0.93 5.28; H3 -1.66 0.92 6.38; H4 -1.88 1.98 4.97; H5 -2.69 0.38 5.03; C6 -1.68 0.81 1.97; H7 -1.68 -0.29 2.10; H8 -0.66 1.22 2.10; H9 -2.40 1.29 2.64; C10 0.90 -2.17 4.16; H11 1.92 -2.33 3.82; C12 0.47 -2.02 5.51; H13 1.11 -2.03 6.39; C14 -0.94 -1.88 5.51; H15 -1.57 -1.73 6.38; C16 -1.38 -1.93 4.16; H17 -2.41 -1.83 3.83; C18 -0.25 -2.11 3.33; H19 -0.25 -2.22 2.24; C20 1.73 1.23 3.31; H21 1.93 1.11 2.25; C22 0.86 2.18 3.91; H23 0.25 2.92 3.37; C24 0.90 2.00 5.31; H25 0.33 2.57 6.04; C26 1.79 0.94 5.59; H27 2.04 0.56 6.58; C28 2.31 0.47 4.36; H29 3.04 -0.32 4.23; H30 -2.23 1.13 0.79; Ti(s) -2.25 -0.60 -0.18; Ti(s) -0.75 1.99 -0.17; Ti(s) -3.87 2.06 -0.22"}}, "notes": ["Ti(CH3)2Cp2* is taken as it lands from the gas, with no full bond from its Ti to the slab. A form with one may be much lower, and may be the one in which it lands on another face."], "doubts": ["Some of these results are doubtful; see the notes after them."], "notes_on_the_results": {"doubts": ["Ti(CH3)2Cp2* has no spin in r²SCAN+rVV10, which would make the slab a stronger magnet. Its energy includes rev-vdW-DF2's change with spin less the clean slab's, of -0.02 eV.", "Ti(CH3)2Cp2* had the program's warning on its electronic state: unconfirmed state.", "H* has no spin in r²SCAN+rVV10, which would make the slab a stronger magnet. Its energy includes rev-vdW-DF2's change with spin less the clean slab's, of -0.03 eV.", "H* had the program's warning on its electronic state: changed order, unconfirmed state.", "Ti(CH3)Cp2* has no spin in r²SCAN+rVV10, which would make the slab a stronger magnet. Its energy includes rev-vdW-DF2's change with spin less the clean slab's, of -0.02 eV.", "Ti(CH3)Cp2* had the program's warning on its electronic state: unconfirmed state.", "Ti(CH3)Cp2* has a ring that lies on the slab, and holds its Ti by only one carbon, so it's well on the way to splitting.", "CH4* has no spin in r²SCAN+rVV10, which would make the slab a stronger magnet. Its energy includes rev-vdW-DF2's change with spin less the clean slab's, of -0.01 eV.", "CH4* had the program's warning on its electronic state: unconfirmed state.", "The top has no spin in r²SCAN+rVV10, which would make the slab a stronger magnet. Its energy includes rev-vdW-DF2's change with spin less the clean slab's, of -0.06 eV.", "The top had the program's warning on its electronic state: unconfirmed state."]}, "run_times": ["a search for a fragment's poses with the learned potential PET-MAD (119 atoms): 1,800 s on 16 vCPUs (Intel Xeon).", "a search for a step's saddles with the learned potential PET-MAD (120 atoms): 4,305 s on 16 vCPUs (Intel Xeon).", "rev-vdW-DF2 search for a saddle and its ends in our DFT code, with the learned potential PET-MAD choosing the steps, 2 runs (120 atoms): 3,422 to 5,571 s each on 16 vCPUs (AMD EPYC, Intel Xeon).", "rev-vdW-DF2 relaxation of a slab in our DFT code (90 atoms): 550 s on 16 vCPUs (Intel Xeon).", "rev-vdW-DF2 single point on a slab in our DFT code, with a search for lower electronic states, 5 runs (90 to 120 atoms): 37 to 2,677 s each on 16 vCPUs (AMD EPYC, Intel Xeon).", "r²SCAN+rVV10 single point on a slab in our DFT code, with a search for lower electronic states, 2 runs (90 to 120 atoms): 142 to 398 s each on 16 vCPUs (AMD EPYC, Intel Xeon).", "optB88-vdW single point on a slab in our DFT code, with a search for lower electronic states, 2 runs (90 to 120 atoms): 834 to 2,329 s each on 16 vCPUs (AMD EPYC, Intel Xeon).", "RPBE single point on a slab in our DFT code, with a search for lower electronic states, 2 runs (90 to 120 atoms): 937 to 1,272 s each on 16 vCPUs (AMD EPYC).", "searches for saddles and their ends with a learned potential, and not DFT (120 atoms): 38 s on one shared H100.", "rev-vdW-DF2 force constants of an adsorbate by finite differences in our DFT code, 5 runs (120 atoms): 2,207 to 5,837 s each on 16 vCPUs (Intel Xeon)."]}